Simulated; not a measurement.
{"formula": "Y4PtPTe2", "space_group": "P2/m", "property": "orbital make-up of the electronic states", "method": {"name": "r²SCAN+rVV10, with Löwdin's projections of the states", "program": "our DFT code", "known_error": "In our tests on 61 crystals, our DFT code and VASP agreed within 0.05 eV on a centre and 1 point on a share nine times in ten, but another choice of orbitals often changes a share by 10 to 60% of itself, and typically moves a centre by 0.1 eV, or by 0.3 for an early metal's d and 0.7 for a metal's p."}, "notes": ["Our DFT code projects the states on free atoms' orbitals, made orthogonal by Löwdin's method, and our own script averages over energy, so counts and shares are approximate.", "A shell's centre is the mean energy of the middle 80% of its filled states, over all its element's atoms, and its marks are the means around their 10% and 90% points. Its count includes its share of the bonds, so a formally empty shell has one too.", "Energies are from the Fermi level, and states are counted down to −12 eV, or −17 for Y 4d, P 3p, Te 5s and Te 5p. A shell may have gaps between its marks, so its centre is a mean and needn't be a level. Weight in a distant band can pull a mark far out, and the centre too.", "Densities of states are of both spins, and are converged to about 5%, except beside narrow peaks and in dips. Those at the Fermi level are averaged over about 0.1 eV, so beside a steep edge they take in its tail.", "The rest of the states lies in shells that aren't named, such as most elements' outer s, or in no orbital, as between the atoms. Most metals' empty p shells aren't projected on, so their neighbours' counts and shares take in part of that weight.", "The d shell of Y is wide enough to take in part of the neighbours' states, so its weight in the filled states and at the Fermi level can be too high.", "These states are calculated without spin–orbit coupling, which would split Pt 5d and Te 5p."], "values": {"filled_shells": {"Y 4d": {"electrons_per_atom": 2.0, "centre_eV": null, "lower_mark_eV": null, "upper_mark_eV": -0.2}, "Pt 5d": {"electrons_per_atom": 9.0, "centre_eV": -3.68, "lower_mark_eV": -4.2, "upper_mark_eV": -2.9}, "P 3p": {"electrons_per_atom": 4.0, "centre_eV": -3.06, "lower_mark_eV": -4.4, "upper_mark_eV": -2.3}, "Te 5s": {"electrons_per_atom": 1.7, "centre_eV": -12.13, "lower_mark_eV": -12.5, "upper_mark_eV": -11.3}, "Te 5p": {"electrons_per_atom": 4.6, "centre_eV": -3.71, "lower_mark_eV": -5.1, "upper_mark_eV": -2.4}}, "states_at_the_fermi_level_per_eV_per_atom": 0.56, "mean_states_per_eV_per_atom_in_ranges_from_the_fermi_level": {"−1.5 to 0 eV": 0.25, "−0.3 to 0 eV": 0.69, "0 to 0.3 eV": 0.51, "0 to 1.5 eV": 0.5}, "shares_at_the_fermi_level_percent": {"Y 4d": 74, "Te 5p": 4, "Pt 5d": 3, "P 3p": 2, "the rest": 16}, "states_at_the_fermi_level_per_eV_per_atom_of_its_element": {"Y 4d": 0.84, "Pt 5d": 0.13, "P 3p": 0.093, "Te 5s": 0.01, "Te 5p": 0.099}}, "structure": {"cell": {"a": 7.298, "b": 4.123, "c": 7.416, "beta": 109.01}, "sites": [["Y", "2m", 0.2651, 0, 0.7848], ["Y", "2n", 0.2343, 0.5, 0.2093], ["Pt", "1a", 0, 0, 0], ["P", "1e", 0.5, 0.5, 0], ["Te", "1f", 0, 0.5, 0.5], ["Te", "1g", 0.5, 0, 0.5]], "relaxed_in": "r²SCAN+rVV10", "starting_structure": "a calculated one from the Alexandria database"}, "ground_state": {"method": "r²SCAN+rVV10", "program": "our DFT code", "energy_above_hull_meV_per_atom": 74, "magnetic_order": "none"}, "notes_on_the_results": {"notes": ["Part of Y 4d lies far down, among the s bands, which pull its lower mark down to −7.5 eV, and can pull its centre too, which comes out at −2.95 eV, so neither is given as a value.", "Within 1.5 eV of the Fermi level the density of states, per eV and atom and averaged over about 0.1 eV, is highest (0.73) at −0.20 eV. It stays above half of that from −0.47 to +0.62 eV. Unaveraged, it is under 0.002, as in a gap or a very light band, from about −1.62 to −1.02 eV."]}, "run_times": {"this_property": ["Our DFT code, r²SCAN+rVV10 single point with density of states (8 atoms, 225 k-points, 1,600-point k-mesh for the density of states): 38 s on 16 vCPUs (AMD EPYC)."]}}